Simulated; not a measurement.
{"formula": "CaNi2As2", "space_group": "P-3m1", "property": "Bader charges", "method": {"name": "r²SCAN, with Bader's analysis of the density", "program": "our DFT code", "known_error": "In our tests on over 100 crystals, our DFT code's and VASP's mean charges of an element differed by 0.01 e in the median, and by about 0.3 e at most, in perchlorates, where our DFT code's match a calculation with all the electrons."}, "notes": ["A Bader charge is not an oxidation state: in a salt it's usually smaller, and in an alloy it also counts how the atoms share the space.", "Our own script averages the atoms' charges, and gives any maximum of the density on a bond between two like atoms of a non-metal or metalloid to those atoms.", "Electrons between the atoms, as in an electride, count as an atom's unless the density has a maximum there."], "caution": "The crystal's structure or ground state is in some doubt; see the notes after the results.", "structure": {"cell": {"a": 3.926, "c": 6.693}, "sites": [["Ca", "1a", 0, 0, 0], ["Ni", "2d", "1/3", "2/3", 0.3728], ["As", "2d", "1/3", "2/3", 0.7139]], "relaxed_in": "r²SCAN", "starting_structure": "a calculated one from the Alexandria database"}, "values": {"mean_charges_e": {"Ca": 1.39, "Ni": 0.05, "As": -0.75}, "mean_basin_volumes_Å3": {"Ca": 13.5, "Ni": 14.2, "As": 23.7}}, "ground_state": {"method": "r²SCAN", "program": "our DFT code", "energy_above_hull_meV_per_atom": 53, "magnetic_order": "none"}, "notes_on_the_results": {"notes": ["The remaining notes are on the crystal's structure and ground state.", "The crystal lies 53 meV per atom above another structure of this formula, one from the Materials Project in space group I4/mmm."]}, "run_times": {"this_property": ["Our DFT code, r²SCAN single point with Bader charges (5 atoms, 1,352 k-points): 36 s on 4 vCPUs (Intel Xeon)."]}}